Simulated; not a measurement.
{"formula": "AuAlTe", "space_group": "C2/m", "property": "one free layer's structure and bands, and the energy to peel it off the crystal", "method": {"name": "r²SCAN+rVV10, with HSE06 for the gap that is marked so", "program": "dft", "known_error": "In our tests its exfoliation energies lay within the wide scatter of measurements for three crystals and 35% under the one measurement for a fourth, the gaps of 11 monolayers were on average a fifth narrower than tunnelling spectra give on a substrate (which itself narrows them), and the ionisation energies of three dichalcogenides were within 0.15 eV of the usual values on a substrate, so that with the narrow gaps their affinities came out 0.4 to 0.6 eV too large, while wide-gap BN's ionisation energy was 1.5 eV too small. Those tests were all without HSE06."}, "notes": ["Those differ slightly, which adds to the error of any difference between the runs, and can by itself fail a check.", "Energies are for each Å² that the layer has in the crystal.", "Here k is in the reciprocal vectors of the layer's cell.", "The layer's other figures leave out spin–orbit coupling.", "The shortest contact between the crystal's layers is Te–Te.", "The layer was relaxed with about 14 Å of vacuum between its images, keeping its symmetry, and wasn't tested for distortions or unstable vibrations. Its cell is converged to about 0.3% by its stress, with any steps made between relaxations in fixed cells.", "The space group and the ground state are the bulk crystal's, as are the sizes of the errors in the later notes, though their warnings about the method hold for the layer too."], "caution": "Some of these results are doubtful; see the notes after them.", "structure": {"free_layer": {"layer_group_in_its_standard_setting": "c2/m11", "cell": {"a": 4.267, "b": 5.725, "gamma": 111.88}, "columns": ["element", "x", "y", "height_Å"], "atoms": [["Au", 0.1112, 0.2224, -1.048], ["Au", 0.8888, 0.7776, 1.048], ["Al", 0.3327, 0.6653, -0.157], ["Al", 0.6673, 0.3347, 0.157], ["Te", 0.4832, 0.9665, -2.264], ["Te", 0.5168, 0.0335, 2.264]], "relaxed_in": "r²SCAN+rVV10"}, "bulk_crystal": {"cell": {"a": 11.19, "b": 4.342, "c": 6.72, "beta": 116.63}, "sites": [["Au", "4i", 0.071, 0, 0.3308], ["Al", "4i", 0.3225, 0, 0.4783], ["Te", "4i", 0.3934, 0, 0.15]], "relaxed_in": "r²SCAN+rVV10", "starting_structure": "a calculated one from the Alexandria database"}}, "values": {"exfoliation_energy_meV_per_Å2": 20.3, "exfoliation_energy_meV_per_atom": 82, "exfoliation_energy_without_relaxing_the_layer_meV_per_Å2": 24.6, "layer_band_gap_eV": 0.74, "layer_gap_is_direct": false, "layer_least_direct_gap_eV": 1.54, "layer_valence_top_at": "a point near k = (0.12, 0.44)", "layer_conduction_bottom_at": "a point near k = (0.2, −0.03)", "layer_band_gap_hse06_eV": 0.91, "layer_band_gap_with_spin_orbit_eV": 0.76, "layer_ionisation_energy_eV": 4.52, "layer_electron_affinity_eV": 3.78, "layer_magnetic_order": "none", "layer_thickness_between_outermost_nuclei_Å": 4.53, "layer_strain_when_freed_percent": {"least": -5.0, "greatest": -1.7}, "layer_spacing_in_the_crystal_Å": 6.01, "shortest_contact_between_layers_Å": 3.64}, "ground_state": {"method": "r²SCAN+rVV10", "program": "dft", "energy_above_hull_meV_per_atom": 59, "magnetic_order": "none"}, "notes_on_the_results": {"notes": ["Where the edges lie is less sure than the gap, since other valleys may come close.", "In HSE06, by the DFT code, at the same positions and without spin–orbit coupling, the layer's gap is 0.91 eV, indirect by 0.84 eV. The crystal's gap in HSE06 is zero.", "In the DFT code's r²SCAN+rVV10, the layer's gap is 0.76 eV with spin–orbit coupling and 0.74 eV without."]}, "run_times": {"this_property": ["r²SCAN+rVV10 single point, 7 runs (6 atoms): from 11 s (169 k-points, cell with vacuum) to 35 s (1,859 k-points) on 16 vCPUs (AMD EPYC), summing to 3.0 min.", "r²SCAN+rVV10 single point, 2 runs (6 atoms, cell with vacuum): 14 s (36 k-points) and 18 s (64 k-points) on 4 vCPUs (AMD EPYC).", "r²SCAN+rVV10 relaxation in a fixed cell, 6 runs (6 atoms, 169 k-points, cell with vacuum): from 17 s (6 steps) to 31 s (5 steps) on 16 vCPUs (AMD EPYC), summing to 2.1 min.", "r²SCAN+rVV10 single point with band energies, 4 runs (6 atoms): from 13 s (54 k-points, bands at 45 k-points) to 17 s (54 k-points, bands at 107 k-points) on 16 vCPUs (AMD EPYC), summing to 60 s.", "r²SCAN+rVV10 single point with band energies, 2 runs (6 atoms, bands at 15 k-points): 17 s (64 k-points, cell with vacuum) and 18 s (54 k-points) on 4 vCPUs (AMD EPYC).", "HSE06 single point with band energies (6 atoms, 54 k-points, bands at 5 k-points): 29 s on 32 vCPUs (AMD EPYC).", "HSE06 single point with band energies (6 atoms, 108 k-points, bands at 8 k-points): 2.1 min on 16 vCPUs (AMD EPYC).", "r²SCAN+rVV10+SOC single point with band energies (6 atoms, 36 k-points, bands at 17 k-points, cell with vacuum): 16 s on 16 vCPUs (AMD EPYC).", "Together these used 2.6 vCPU-hours."]}}